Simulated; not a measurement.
{"formula": "Ca8RhAg2", "space_group": "C2/m", "property": "relaxed structure and formation energy", "method": {"name": "r²SCAN", "program": "dft", "known_error": "On alloys and other crystals with few anions or none in our tests, it missed measured formation enthalpies by 0.05 eV per atom and volumes by 1.5% on average. Its competing phases and elements may have used any of our builds. Put on one zero, their energies agreed within 0.13 meV per atom in nine of ten, but about one magnetic run in fifty ended in another state."}, "notes": ["A learned potential took the relaxation's first steps, and DFT finished it. No distortion of lower symmetry was looked for, except any that an order of spins or orbitals brings, so the crystal may be unstable against one.", "The hull is built from a list of measured and predicted phases of these elements, in the same method. Most of those were relaxed by a learned potential and then loosely by DFT, which in a few left the potential's cell as it was.", "In our tests the cohesive energies of 22 transition metals missed by 0.4 eV per atom on average, and a compound carries its elements' errors in proportion.", "The states at the Fermi level are averaged over about 0.1 eV.", "A label such as Ca1 counts that element's sites, in the structure's order.", "The formation energy is relative to fcc Ca, fcc Rh and fcc Ag.", "Our list of phases has no other structure of this formula, so none was compared."], "structure": {"cell": {"a": 18.645, "b": 5.275, "c": 7.174, "beta": 107.44}, "sites": [["Ca", "4i", 0.0887, 0, 0.4159], ["Ca", "4i", 0.1557, 0, 0.9604], ["Ca", "4i", 0.2926, 0, 0.6906], ["Ca", "4i", 0.471, 0, 0.1953], ["Rh", "2a", 0, 0, 0], ["Ag", "4i", 0.3156, 0, 0.2869]], "relaxed_in": "r²SCAN", "before_relaxation": {"source": "a calculated one from the Alexandria database", "space_group": "C2/m", "cell": {"a": 18.606, "b": 5.329, "c": 7.159, "beta": 107.73}, "sites": [["Ca", "4i", 0.0897, 0, 0.4185], ["Ca", "4i", 0.1548, 0, 0.9598], ["Ca", "4i", 0.2935, 0, 0.6934], ["Ca", "4i", 0.4728, 0, 0.1996], ["Rh", "2a", 0, 0, 0], ["Ag", "4i", 0.3166, 0, 0.2886]]}}, "values": {"formation_energy_eV_per_atom": -0.18, "energy_above_hull_meV_per_atom": 61, "cohesive_energy_eV_per_atom": 2.71, "band_gap_eV": 0.0, "states_at_fermi_level_per_eV_per_atom": 0.86, "unenhanced_sommerfeld_coefficient_mJ_per_K2_per_mol_of_atoms": 2.02, "density_g_per_cm3": 3.15, "volume_Å3_per_atom": 30.6, "magnetic_order": "none", "dimensions_of_bonding": 3, "is_polar": false, "nearest_neighbours_Å": {"Ca–Rh": 2.95, "Ca–Ag": 3.05}, "neighbours": {"Ca1": "1 Rh at 2.95 Å, 8 Ca at 3.49 to 3.85 Å and 2 Ag at 3.52 Å", "Ca2": "1 Rh at 3.00 Å, 3 Ag (1 at 3.19 and 2 at 3.31 Å) and 7 Ca at 3.49 to 3.83 Å", "Ca3": "3 Ag (1 at 3.05 and 2 at 3.35 Å) and 8 Ca at 3.56 to 3.79 Å", "Ca4": "2 Rh at 3.11 Å, 1 Ag at 3.16 Å and 5 Ca (1 at 3.29 and 4 at 3.49 Å)", "Rh": "8 Ca (2 at 2.95, 2 at 3.00 and 4 at 3.11 Å) [cube]", "Ag": "9 Ca at 3.05 to 3.52 Å"}, "lowest_mixture_of_other_formulas": [{"formula": "Ca5Rh", "space_group": "Pnma", "share_of_atoms": 0.468, "formation_energy_eV_per_atom": -0.215, "structure_is_from": "the Materials Project"}, {"formula": "Ca5Ag3", "space_group": "I4/mcm", "share_of_atoms": 0.416, "formation_energy_eV_per_atom": -0.257, "structure_is_from": "the Materials Project"}, {"formula": "Ca6RhAg2", "space_group": "P-62m", "share_of_atoms": 0.117, "formation_energy_eV_per_atom": -0.287, "structure_is_by_analogy": true}], "energy_above_that_mixture_meV_per_atom": 61}, "notes_on_the_results": {"notes": ["No lower state came from starting with parallel or opposed spins."]}, "run_times": {"relaxation_and_ground_state": ["The learned potential PET-MAD, first guess at the structure, which DFT may not use (11 atoms): 13 s on 4 vCPUs (AMD EPYC).", "r²SCAN single point, 2 runs (11 atoms): 17 s (120 k-points, light settings) and 32 s (36 k-points, spin-polarised) on 4 vCPUs.", "r²SCAN single point, 9 runs (11 atoms): from 10 s (315 k-points) to 35 s (120 k-points, spin-polarised, light settings) on 16 vCPUs (AMD EPYC), summing to 3.3 min.", "r²SCAN relaxation (11 atoms, 144 k-points, 5 steps): 14 s on 16 vCPUs (AMD EPYC).", "r²SCAN single point with band energies (11 atoms, 144 k-points, bands at 204 k-points): 99 s on 16 vCPUs (Intel Xeon).", "Together these used 87 vCPU-minutes."]}}